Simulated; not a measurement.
{"formula": "Sr2UMoO6", "space_group": "P2_1/c", "property": "magnetic ground state among collinear orders", "method": {"name": "r²SCAN+U (U = 1 eV on uranium and 2.7 eV on Mo)", "program": "dft", "known_error": "On oxides and halides of Ce and uranium we have tested it on only two measured magnets, which are too few to give its error."}, "notes": ["The moments are spins alone, and a site's is that within a sphere whose radius is about 0.4 of its atom's shortest bond. That holds only a third to three quarters of a 4d or 5d ion's spin.", "The values with spin–orbit coupling rest on a further run, with no atom moved and the spins started along c. All the others leave it out. A small change in an actinide's spin doesn't show that the coupling matters little.", "The moments on uranium are the spins alone, without the orbital moment, which opposes the spin and is usually as large or larger. The real moments on uranium, and their order, may be quite different, or they may vanish.", "The gap in r²SCAN+U may be too narrow, but a U on Mo or W can also open a gap in a crystal that is really a metal."], "caution": "Some of these results are doubtful; see the notes after them.", "values": {"magnetic_order": "ferromagnetic", "kind_of_order_is_decided_in_this_method": true, "net_moment_μB_per_formula_unit": 4.0, "magnetisation_T": 0.32, "site_moments_μB": {"U": 0.97, "Mo": 1.72}, "with_spin_orbit": {"sizes_of_spin_moments_μB": {"U": 0.91, "Mo": 1.71}, "net_spin_moment_μB_per_formula_unit": 3.94}, "without_it_on_the_same_k_points": {"sizes_of_spin_moments_μB": {"U": 0.97, "Mo": 1.72}, "net_spin_moment_μB_per_formula_unit": 4.0}, "list_of_orders": [{"order": "parallel spins", "energy_meV_per_magnetic_atom": 0}, {"order": "spins opposed in half of the Mo–U pairs at 4.15 Å, none at 4.17 Å and none of the U–U pairs at 5.85 Å", "energy_meV_per_magnetic_atom": 1.6}, {"order": "spins opposed in all of the Mo–U pairs at 4.15 Å, none at 4.17 Å and none of the U–U pairs at 5.85 Å", "energy_meV_per_magnetic_atom": 2.7}, {"order": "Mo opposed to U (spins opposed in all of the Mo–U pairs at 4.15 Å, all at 4.17 Å and none of the U–U pairs at 5.85 Å)", "energy_meV_per_magnetic_atom": 17.7}]}, "structure": {"cell": {"a": 5.855, "b": 5.929, "c": 10.139, "beta": 125.04}, "sites": [["Sr", "4e", 0.2605, 0.039, 0.7512], ["U", "2a", 0, 0, 0], ["Mo", "2d", 0.5, 0, 0.5], ["O", "4e", 0.1665, 0.026, 0.2514], ["O", "4e", 0.257, 0.7093, 0.0464], ["O", "4e", 0.3356, 0.2103, 0.0429]], "relaxed_in": "r²SCAN+U (U = 1 eV on uranium and 2.7 eV on Mo)", "starting_structure": "a calculated one from the Alexandria database"}, "ground_state": {"method": "r²SCAN+U", "program": "dft", "energy_above_hull_meV_per_atom": 0}, "notes_on_the_results": {"notes": ["By their coarse meshes of k-points, the list's energies can be several meV off.", "The lowest calculated mixture of competing phases rests on the fitted energy of Mo, with which that metal's compounds are usually off by 0.1 eV for each of its atoms, and seldom by over 0.3. Alloys and other metal-rich compounds of Mo are left out in r²SCAN+U, and one of them might lower the mixture.", "The pairs that O bridges at over 140° are Mo–O–U at 4.15 Å (152°) and 4.17 Å (153°).", "This is the lowest state found from 20 collinear starts. The list's distances and energies, per U or Mo atom, are from rougher runs with fewer k-points, on the structure relaxed from parallel spins. With the two compared states relaxed and with the full k-points, the best other state of short period (spins opposed in all of the Mo–U pairs at 4.15 Å, none at 4.17 Å and none of U–U at 5.85 Å) lies 2.5 meV per U or Mo atom higher. An order that turns over less often, as with two layers up and two down, or unevenly, as with one spin in four, lies closer to parallel spins, at +1.6 meV per U or Mo atom with the full k-points, but isn't counted as the best other state. The list leaves out further states, from +3.6 up.", "The electrons with a U may settle in several states, and this is the lowest that a search found in this cell."]}}